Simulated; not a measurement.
{"formula": "Gd3CI3", "space_group": "P2_1/m", "property": "effective masses", "method": {"name": "r²SCAN+rVV10 without spin–orbit coupling or phonons, as the bare bands' conductivity masses, averaged over each edge's carriers at 300 K", "program": "The DFT code and BoltzTraP2 26.3.1", "known_error": "We have no test on magnets, whose masses depend strongly on the functional."}, "notes": ["A carrier's mass is the harmonic mean over directions.", "The distance to the next band is the least at one k-point, among the states within 0.1 eV of the edge.", "The moments are held in their order, which a real crystal may have lost at 300 K. Another order, even of nearly the same energy, can halve or double a heavy mass.", "Coordinates of k are in the reciprocal axes of the conventional cell.", "The remaining notes are on the crystal's structure and ground state.", "r²SCAN+rVV10 can choose the wrong magnetic order, or give one to a crystal that really has none."], "caution": "Some of these results are doubtful; see the notes after them.", "structure": {"cell": {"a": 8.653, "b": 3.926, "c": 11.819, "beta": 92.12}, "sites": [["Gd", "2e", 0.0837, 0.25, 0.4009], ["Gd", "2e", 0.1138, 0.25, 0.8206], ["Gd", "2e", 0.7034, 0.25, 0.3826], ["C", "2e", 0.1173, 0.25, 0.6173], ["I", "2e", 0.1481, 0.25, 0.1225], ["I", "2e", 0.6157, 0.25, 0.6345], ["I", "2e", 0.6173, 0.25, 0.1238]], "relaxed_in": "r²SCAN+rVV10", "starting_structure": "a calculated one from the Materials Project"}, "values": {"electron_mass_mₑ": 0.47, "electron_masses_by_direction_mₑ": {"along b": 0.17, "at 3° from the normal to the bc plane": 2.7, "at 3° from c": 4.2}, "electron_density_of_states_mass_mₑ": 2.7, "effective_density_of_conduction_states_at_300_K_per_cm3": 1.1e+20, "conduction_bottom_at": "near k = (0.48, 0.22, 0.02)", "distance_to_the_next_conduction_band_of_its_spin_eV": 0.38, "hole_mass_mₑ": 0.64, "hole_masses_by_direction_mₑ": {"along b": 0.23, "at 3° from a": 4.4, "at 3° from the normal to the ab plane": 7.5}, "hole_density_of_states_mass_mₑ": 4.2, "effective_density_of_valence_states_at_300_K_per_cm3": 2.2e+20, "valence_top_at": "near k = (0.5, 0.25, −0.5)", "distance_to_the_next_valence_band_of_its_spin_eV": 0.28}, "ground_state": {"method": "r²SCAN+rVV10", "program": "dft", "energy_above_hull_meV_per_atom": 0, "magnetic_order": "antiferromagnetic"}, "notes_on_the_results": {"notes": ["The valence band comes within 0.02 eV of its top at a point near k = (0, 0.24, 0.45) too.", "HSE06 puts the conduction bottom near k = (0.05, 0.24, 0.02), so the electrons' masses may differ from these.", "The remaining notes are on the crystal's structure and ground state.", "Learned potentials relaxed some other structures of this formula and put them higher, and DFT didn't calculate them, so one may still be lower.", "In r²SCAN+rVV10, a gap as narrow as this crystal's is often half the real one, or less."]}, "run_times": {"this_property": ["r²SCAN+rVV10 single point with band energies, 7 runs (14 atoms, 120 k-points, spin-polarised): from 41 s (bands at 2 k-points) to 3.0 min (bands at 320 k-points) on 16 vCPUs (AMD EPYC), summing to 12 min.", "BoltzTraP2, band interpolation and Boltzmann transport (14 atoms, 8 bands, 780 irreducible k-points): 22 s on 4 vCPUs (AMD EPYC).", "Together these used 3.3 vCPU-hours."]}}